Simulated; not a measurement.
{"series": "Core levels after adsorption of the compounds MF6 on bare NiSi(010), in the setting Pnma, whose b is the shortest axis", "what_changes": "the central atom M", "about": "These values are gathered from the members' own records, and the series may have further members that aren't given here. A pair of members is compared in the methods that have both. The methods disagree on it if two put it in opposite orders, each by more than any stated margin, and it's otherwise too close to tell if one is within that margin. Signs are counted likewise. A percentage is null where the mean size is within the margin. Agreement between methods doesn't show that they're right.", "quantities": [{"quantity": "shift of the named atom's line from the free molecule's, in eV", "methods_and_checks": ["Plane-wave PAW DFT in VASP 6.6.1, as the difference of total energies with and without a core hole, corrected on a surface for the hole's periodic images. Each functional takes the same structure, which r²SCAN+rVV10 in our DFT code relaxed, mostly from a learned potential's proposal. Each element's binding energies are tied to one measured line, so the functionals' agreement on their size shows little, and it's their changes between members that test them. The runs have a frozen core, and on our test molecules r²SCAN's 2p shifts of Al, Si, P and S were on average 6 to 7% larger than all-electron PySCF's, by up to 0.6 eV, and some metals' were off by as large a share or more. A small shift whose initial- and final-state parts nearly cancel can be off by a larger one. A member with unlike atoms of an element gives the sort that its note names. Unless the quantity names an element, that atom can be of another element from one member to the next, as the one that binds comes first. Outside metals each face has its own zero, its vacuum level, so a change of binding energy between faces includes that of their potentials, and spectra wouldn't show it as it stands. Members can differ in their site and coverage, and their own records have the known errors."], "members": [{"member": "MoF6", "note": "3d5/2 of Mo in MoF6, bonded to 6 F; counted from free MoF6's Mo bonded to 6 F; its own record has a doubt; its sort is unchecked against measurements", "r²SCAN": -9.33, "RPBE": -8.7, "PBEsol": -8.45}, {"member": "WF6", "note": "4f7/2 of W in WF6, bonded to 6 F; counted from free WF6's W bonded to 6 F; its own record has a doubt; its sort is unchecked against measurements", "r²SCAN": -7.77, "RPBE": -7.18, "PBEsol": -6.94}], "agreement": {"margin": 0.1, "all methods": {"on_each_member's_sign": {"agree": 2, "disagree": 0}, "on_each_pair's_order": {"agree": 1, "disagree": 0}}, "RPBE against r²SCAN": {"on_each_member's_sign": {"agree": 2, "disagree": 0}, "on_each_pair's_order": {"agree": 1, "disagree": 0}, "mean_difference": 0.61, "mean_absolute_difference_as_percent_of_the_mean_size": 7.1, "mean_absolute_difference_in_changes_between_members_as_percent_of_their_mean_size": 2.6}, "PBEsol against r²SCAN": {"on_each_member's_sign": {"agree": 2, "disagree": 0}, "on_each_pair's_order": {"agree": 1, "disagree": 0}, "mean_difference": 0.855, "mean_absolute_difference_as_percent_of_the_mean_size": 10.0, "mean_absolute_difference_in_changes_between_members_as_percent_of_their_mean_size": 3.2}}}, {"quantity": "F 1s binding energy from the Fermi level, in eV", "methods_and_checks": ["Plane-wave PAW DFT in VASP 6.6.1, as the difference of total energies with and without a core hole, corrected on a surface for the hole's periodic images. Each functional takes the same structure, which r²SCAN+rVV10 in our DFT code relaxed, mostly from a learned potential's proposal. Each element's binding energies are tied to one measured line, so the functionals' agreement on their size shows little, and it's their changes between members that test them. The runs have a frozen core, and on our test molecules r²SCAN's 2p shifts of Al, Si, P and S were on average 6 to 7% larger than all-electron PySCF's, by up to 0.6 eV, and some metals' were off by as large a share or more. A small shift whose initial- and final-state parts nearly cancel can be off by a larger one. A member with unlike atoms of an element gives the sort that its note names. Unless the quantity names an element, that atom can be of another element from one member to the next, as the one that binds comes first. Outside metals each face has its own zero, its vacuum level, so a change of binding energy between faces includes that of their potentials, and spectra wouldn't show it as it stands. Members can differ in their site and coverage, and their own records have the known errors."], "members": [{"member": "MoF6", "note": "1s of F in MoF6, bonded to Mo, and to Si of the surface; its own record has a doubt; its sort is unchecked against measurements", "r²SCAN": 685.99, "RPBE": 685.87, "PBEsol": 686.0}, {"member": "WF6", "note": "1s of F in WF6, bonded to W, and to Si of the surface; its sort is unchecked against measurements", "r²SCAN": 686.24, "RPBE": 686.2, "PBEsol": 686.34}], "agreement": {"margin": 0.1, "all methods": {"on_each_member's_sign": {"agree": 2, "disagree": 0}, "on_each_pair's_order": {"agree": 1, "disagree": 0}}, "RPBE against r²SCAN": {"on_each_member's_sign": {"agree": 2, "disagree": 0}, "on_each_pair's_order": {"agree": 1, "disagree": 0}, "mean_difference": -0.08, "mean_absolute_difference_as_percent_of_the_mean_size": 0.0, "mean_absolute_difference_in_changes_between_members_as_percent_of_their_mean_size": 32.0}, "PBEsol against r²SCAN": {"on_each_member's_sign": {"agree": 2, "disagree": 0}, "on_each_pair's_order": {"agree": 1, "disagree": 0}, "mean_difference": 0.055, "mean_absolute_difference_as_percent_of_the_mean_size": 0.0, "mean_absolute_difference_in_changes_between_members_as_percent_of_their_mean_size": 36.0}}}, {"quantity": "shift from the substrate's own line, of a surface atom that the species has changed, in eV", "methods_and_checks": ["Plane-wave PAW DFT in VASP 6.6.1, as the difference of total energies with and without a core hole, corrected on a surface for the hole's periodic images. Each functional takes the same structure, which r²SCAN+rVV10 in our DFT code relaxed, mostly from a learned potential's proposal. Each element's binding energies are tied to one measured line, so the functionals' agreement on their size shows little, and it's their changes between members that test them. The runs have a frozen core, and on our test molecules r²SCAN's 2p shifts of Al, Si, P and S were on average 6 to 7% larger than all-electron PySCF's, by up to 0.6 eV, and some metals' were off by as large a share or more. A small shift whose initial- and final-state parts nearly cancel can be off by a larger one. A member with unlike atoms of an element gives the sort that its note names. Unless the quantity names an element, that atom can be of another element from one member to the next, as the one that binds comes first. Outside metals each face has its own zero, its vacuum level, so a change of binding energy between faces includes that of their potentials, and spectra wouldn't show it as it stands. Members can differ in their site and coverage, and their own records have the known errors."], "members": [{"member": "MoF6", "note": "2p3/2 of surface Ni bonded to 4 Si, and to F of the species; its own record has a doubt; its sort is unchecked against measurements", "r²SCAN": -0.98, "RPBE": -0.96, "PBEsol": -0.94}, {"member": "WF6", "note": "2p3/2 of surface Si bonded to 4 Ni and Si, and to F of the species; its sort is unchecked against measurements", "r²SCAN": 0.65, "RPBE": 0.58, "PBEsol": 0.58}], "agreement": {"margin": 0.1, "all methods": {"on_each_member's_sign": {"agree": 2, "disagree": 0}, "on_each_pair's_order": {"agree": 1, "disagree": 0}}, "RPBE against r²SCAN": {"on_each_member's_sign": {"agree": 2, "disagree": 0}, "on_each_pair's_order": {"agree": 1, "disagree": 0}, "mean_difference": -0.025, "mean_absolute_difference_as_percent_of_the_mean_size": 5.5, "mean_absolute_difference_in_changes_between_members_as_percent_of_their_mean_size": 5.5}, "PBEsol against r²SCAN": {"on_each_member's_sign": {"agree": 2, "disagree": 0}, "on_each_pair's_order": {"agree": 1, "disagree": 0}, "mean_difference": -0.015, "mean_absolute_difference_as_percent_of_the_mean_size": 6.7, "mean_absolute_difference_in_changes_between_members_as_percent_of_their_mean_size": 6.7}}}]}